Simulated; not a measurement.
{"formula": "SrPd2Al", "space_group": "Pmmn", "property": "relaxed structure and formation energy", "method": {"name": "r²SCAN", "program": "dft", "known_error": "On alloys and other crystals with few anions or none in our tests, it missed measured formation enthalpies by 0.05 eV per atom and volumes by 1.5% on average. Its competing phases and elements may have used any of our builds. Put on one zero, their energies agreed within 0.13 meV per atom in nine of ten, but about one magnetic run in fifty ended in another state."}, "notes": ["A learned potential took the relaxation's first steps, and DFT finished it. No distortion of lower symmetry was looked for, except any that an order of spins or orbitals brings, so the crystal may be unstable against one.", "The hull is built from a list of measured and predicted phases of these elements, in the same method. Most of those were relaxed by a learned potential and then loosely by DFT, which in a few left the potential's cell as it was.", "In our tests the cohesive energies of 22 transition metals missed by 0.4 eV per atom on average, and a compound carries its elements' errors in proportion.", "The states at the Fermi level are averaged over about 0.1 eV.", "The formation energy is relative to fcc Sr (ferromagnetic in r²SCAN, unlike the real metal; the moments lower that metal by about 8 meV per Sr atom), fcc Pd (ferromagnetic in r²SCAN, unlike the real metal; the moments lower that metal by about 10 meV per Pd atom) and fcc Al.", "Our list of phases has no other structure of this formula, so none was compared."], "structure": {"origin_choice": 2, "cell": {"a": 4.305, "b": 6.901, "c": 5.948}, "sites": [["Sr", "2a", 0.25, 0.25, 0.1408], ["Pd", "4e", 0.25, 0.0528, 0.6347], ["Al", "2b", 0.25, 0.75, 0.3794]], "relaxed_in": "r²SCAN", "before_relaxation": {"source": "a calculated one from the Alexandria database", "space_group": "Pmmn", "origin_choice": 2, "cell": {"a": 4.39, "b": 6.821, "c": 6.002}, "sites": [["Sr", "2a", 0.25, 0.25, 0.1407], ["Pd", "4e", 0.25, 0.0505, 0.6364], ["Al", "2b", 0.25, 0.75, 0.3745]]}}, "values": {"formation_energy_eV_per_atom": -0.786, "energy_above_hull_meV_per_atom": 9, "cohesive_energy_eV_per_atom": 4.18, "band_gap_eV": 0.0, "states_at_fermi_level_per_eV_per_atom": 0.32, "unenhanced_sommerfeld_coefficient_mJ_per_K2_per_mol_of_atoms": 0.75, "density_g_per_cm3": 6.15, "volume_Å3_per_atom": 22.09, "magnetic_order": "none", "dimensions_of_bonding": 3, "is_polar": false, "nearest_neighbours_Å": {"Pd–Al": 2.55, "Sr–Pd": 3.24}, "neighbours": {"Sr": "8 Pd (2 at 3.24, 4 at 3.28 and 2 at 3.30 Å) and 6 Al (2 at 3.57, 2 at 3.73 and 2 at 3.77 Å)", "Pd": "3 Al (2 at 2.55 and 1 at 2.58 Å), 3 Pd (1 at 2.72 and 2 at 2.78 Å) and 4 Sr (1 at 3.24, 2 at 3.28 and 1 at 3.30 Å)", "Al": "6 Pd (4 at 2.55 and 2 at 2.58 Å) and 6 Sr (2 at 3.57, 2 at 3.73 and 2 at 3.77 Å)"}, "lowest_mixture_of_other_formulas": [{"formula": "SrPd3Al2", "space_group": "P6/mmm", "share_of_atoms": 0.75, "formation_energy_eV_per_atom": -0.858, "structure_is_by_analogy": true}, {"formula": "SrPd", "space_group": "Cmcm", "share_of_atoms": 0.25, "formation_energy_eV_per_atom": -0.606, "structure_is_from": "the Materials Project"}], "energy_above_that_mixture_meV_per_atom": 9}, "notes_on_the_results": {"notes": ["The relaxed crystal is itself among the listed phases, one from Alexandria.", "No lower state came from starting with parallel spins."]}, "run_times": {"relaxation_and_ground_state": ["The learned potential PET-MAD, first guess at the structure, which DFT may not use (8 atoms): 10 s on 4 vCPUs (Intel Xeon).", "r²SCAN single point, 5 runs (8 atoms): from 7 s (200 k-points, light settings) to 15 s (480 k-points) on 4 vCPUs (AMD EPYC), summing to 56 s.", "r²SCAN relaxation, 2 runs (8 atoms): 9 s (210 k-points, 7 steps) and 10 s (480 k-points, 4 steps) on 16 vCPUs (AMD EPYC).", "r²SCAN single point with band energies (8 atoms, 240 k-points, bands at 220 k-points): 9 s on 16 vCPUs (AMD EPYC).", "Together these used 12 vCPU-minutes."]}}